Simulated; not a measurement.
{"reaction": "MoF5(SMe) → MoF5 + SMe", "what": "Loss of SMe from pentafluoro(methanethiolato)molybdenum as a radical, in the gas", "ligands": {"SMe": "methanethiolato"}, "about": "Each species is calculated as one uncharged molecule in vacuum, in its lowest form found, whatever its form in a real solid, liquid or vapour. Molecules are chosen to fill series, and some have never been made.", "series": ["Loss of X from MoF5X as a radical, in the gas"], "method": {"program": "The DFT code, in Gaussian basis sets, with all electrons and scalar relativity (X2C).", "structures": "Shapes, conformers and spins were searched with the learned potential OrbMol-v2. The lowest few of each spin were then relaxed in PBE0-D3(BJ), which also gave the harmonic vibrations. That used x2c-TZVPPall on C and H, and the energies' basis on other atoms.", "energies": "Single points on those structures, each with a search for lower electronic states, in x2c-TZVPPall (quadruple zeta from K on) with added diffuse functions, and with no counterpoise correction. Open shells are unrestricted, and so is a singlet where that lowers it. Each species has the spin that is lowest in ωB97M-V, which is the main method. ωB97M(2) is a double hybrid. Its second-order term can fail badly for a partly filled d shell, above all in the first row.", "CCSD(T)": "On restricted Hartree–Fock orbitals, in x2c-TZVPPall, plus MP2's change on going to x2c-QZVPPall with added diffuse functions. Hf to Hg instead have cc-pwCVTZ-PP and cc-pwCVQZ-PP, with core potentials. The valence is correlated, with any shells just under it, and the rest is frozen. It isn't extrapolated to a complete basis.", "thermal_terms": "An ideal gas at 1 bar, of rigid rotors with PBE0-D3(BJ)'s unscaled harmonic vibrations. The entropy of modes under about 100 cm⁻¹ is damped by Grimme's formula. Only one conformer counts, so entropies and free energies of floppy molecules are rough. All the methods share these terms, and the spin–orbit shift.", "charges_and_bond_orders": "Intrinsic charges and spin populations come from the DFT code's own form of intrinsic atomic orbitals, and bond orders are Wiberg–Mayer indices in similar orbitals.", "spin_orbit_coupling": "Its shift is that of self-consistent two-component PBE0, in a triple-zeta basis with spin–orbit core potentials on heavy atoms. A light degenerate radical has its first-order lowering instead, and a free F, Cl or Br atom has its hydride's shift plus that lowering (an atom's from the DFT code's built-in PBE atom)."}, "check_against_measurements": "This reaction counts as unchecked, as the check had too few cases like it. On 30 measured transition metals' bond enthalpies (nearly all to F, Cl or methyl, and none of them to Zr or Hf), ωB97M-V is off by a mean of 18 kJ/mol (4.8%), and passes the marks that were set beforehand.", "check_of_the_search": "Of 139 random reactions that were searched again, with 2.5 times the effort and other random starts, 0 of 263 species and 2 of 32 saddles came out over 4 kJ/mol lower. The largest fall in a barrier was 41 kJ/mol (13%). The reaction enthalpies moved by a mean of 0.1 kJ/mol (0.04%). That leaves out 1 whose repeat hadn't ended.", "doubts": ["Some of these results are doubtful; see the notes after them."], "products_less_reactants": {"enthalpy_at_298_K_kJ_per_mol": {"ωB97M-V": 106.1, "PBE0-D3(BJ)": 130.2, "r²SCAN-D4": 170.7, "ωB97M(2)": 138.8, "CCSD(T)": 133.6}, "agreement": "The 5 values agree on its sign. They span 65 kJ/mol, or 61% of ωB97M-V's.", "its_parts_kJ_per_mol": {"ωB97M-V electronic energy": 119.0, "spin–orbit shift": -3.2, "PBE0-D3(BJ) zero-point energy": -12.7, "heating to 298 K": 3.0}, "PBE0-D3(BJ)_entropy_at_298_K_J_per_mol_K": 183, "ωB97M-V_Gibbs_energy_at_1_bar_kJ_per_mol": {"298 K": 52, "500 K": 14, "700 K": -22}, "D3(BJ)_dispersion's_part_of_PBE0's_value_kJ_per_mol": 12.5}, "the_broken_bond_in_PBE0-D3(BJ)": {"ligand": "SMe", "distances_Å": {"Mo–S": 2.316}, "bond_order": 1.22, "relaxed_force_constant_N_per_m": 225, "ligand's_intrinsic_charge_e": 0.05, "ligand's_Bader_charge_e": -0.08, "electronic_energy_to_part_the_unrelaxed_fragments_kJ_per_mol": 240, "their_relaxation_afterwards_kJ_per_mol": {"the rest": -95, "the ligand": -1}}, "ceilings_on_the_rate": {"method": "A rough ceiling, as no path was searched: the equilibrium constant, times the rate at which the two products would rejoin if every collision of hard spheres 5 Å across did so, and at most kT/h. A barrier to rejoining, a change of spin or the need to line up makes the real rate lower, perhaps by powers of ten. It's the forward rate alone, in the high-pressure limit, so a small molecule at a reactor's pressure can be far slower, and a surface far faster. The rates aren't checked against measurements, and an error of 10 kJ/mol changes one 8-fold at 300 °C. The methods share their entropies, whose error can be tenfold too, and isn't in the spread.", "200 °C": {"log10_of_the_rate_per_s": {"ωB97M-V": 7.7, "PBE0-D3(BJ)": 5.0, "r²SCAN-D4": 0.5, "ωB97M(2)": 4.1, "CCSD(T)": 4.6}, "spread_across_methods_in_powers_of_ten": 7.1, "in_ωB97M-V": {"set_by": "the products' parting", "ΔH_kJ_per_mol": 105, "log10_of_the_prefactor_of_exp(−ΔH/RT)_per_s": 19.3}}, "300 °C": {"log10_of_the_rate_per_s": {"ωB97M-V": 9.7, "PBE0-D3(BJ)": 7.5, "r²SCAN-D4": 3.8, "ωB97M(2)": 6.7, "CCSD(T)": 7.2}, "spread_across_methods_in_powers_of_ten": 5.9, "in_ωB97M-V": {"set_by": "the products' parting", "ΔH_kJ_per_mol": 104, "log10_of_the_prefactor_of_exp(−ΔH/RT)_per_s": 19.1}}, "400 °C": {"log10_of_the_rate_per_s": {"ωB97M-V": 11.1, "PBE0-D3(BJ)": 9.2, "r²SCAN-D4": 6.1, "ωB97M(2)": 8.5, "CCSD(T)": 8.9}, "spread_across_methods_in_powers_of_ten": 5.0, "in_ωB97M-V": {"set_by": "the products' parting", "ΔH_kJ_per_mol": 103, "log10_of_the_prefactor_of_exp(−ΔH/RT)_per_s": 19.0}}}, "species": [{"species": "MoF5(SMe)", "name": "pentafluoro(methanethiolato)molybdenum", "formula": "CH3F5MoS", "spin": "singlet", "starts_relaxed": {"by the learned potential": 24, "by DFT, until clearly higher": 3}, "in_PBE0-D3(BJ)": {"bonds_to_the_centre": [{"ligand": "F", "count": 4, "distances_Å": {"Mo–F": 1.843}, "bond_order": 0.78, "relaxed_force_constant_N_per_m": 380, "ligand's_intrinsic_charge_e": -0.44}, {"ligand": "F", "count": 1, "distances_Å": {"Mo–F": 1.827}, "bond_order": 0.8, "relaxed_force_constant_N_per_m": 427, "ligand's_intrinsic_charge_e": -0.41}, {"ligand": "SMe", "count": 1, "distances_Å": {"Mo–S": 2.316}, "bond_order": 1.22, "relaxed_force_constant_N_per_m": 225, "ligand's_intrinsic_charge_e": 0.05}], "angles_degrees": {"F–Mo–F": [83, 84, 86, 97, 114, 161, 162], "F–Mo–S": [81, 98, 164]}, "centre's_charge_e": {"intrinsic": 2.07, "Bader": 2.97}, "dipole_moment_D": 3.95, "highest_filled_level_eV": -8.54, "orbital_gap_eV": 3.86, "zero_point_energy_kJ_per_mol": 135.1, "entropy_at_298_K_J_per_mol_K": 424, "strongest_harmonic_infrared_bands_[cm⁻¹,km/mol]": [[344, 18], [385, 44], [646, 91], [710, 488], [723, 225]], "atoms_Å": "Mo 0.000 0.000 0.000; F 0.414 1.428 -1.090; F 0.474 0.800 1.583; F -0.924 -1.188 1.036; F 1.806 -0.356 -0.147; F -0.167 -1.246 -1.337; C -2.074 2.400 -1.227; S -2.109 0.937 -0.193; H -1.424 3.152 -0.785; H -1.714 2.145 -2.221; H -3.096 2.772 -1.281"}}, {"species": "MoF5", "name": "molybdenum pentafluoride", "formula": "F5Mo", "spin": "doublet", "⟨S²⟩_in_ωB97M-V": 0.752, "starts_relaxed": {"by the learned potential": 16, "by DFT, until clearly higher": 6}, "in_PBE0-D3(BJ)": {"bonds_to_the_centre": [{"ligand": "F", "count": 2, "distances_Å": {"Mo–F": 1.809}, "bond_order": 0.88, "relaxed_force_constant_N_per_m": 308, "ligand's_intrinsic_charge_e": -0.41}, {"ligand": "F", "count": 2, "distances_Å": {"Mo–F": 1.863}, "bond_order": 0.75, "relaxed_force_constant_N_per_m": 431, "ligand's_intrinsic_charge_e": -0.48}, {"ligand": "F", "count": 1, "distances_Å": {"Mo–F": 1.789}, "bond_order": 0.9, "relaxed_force_constant_N_per_m": 513, "ligand's_intrinsic_charge_e": -0.38}], "angles_degrees": {"F–Mo–F": [89, 90, 91, 111, 124, 178]}, "centre's_charge_e": {"intrinsic": 2.16, "Bader": 2.9}, "centre's_intrinsic_spin_population": 0.84, "dipole_moment_D": 0.72, "highest_filled_level_eV": -8.03, "orbital_gap_eV": 3.21, "zero_point_energy_kJ_per_mol": 29.0, "entropy_at_298_K_J_per_mol_K": 363, "strongest_harmonic_infrared_bands_[cm⁻¹,km/mol]": [[218, 48], [236, 8], [660, 242], [703, 349], [776, 226]], "atoms_Å": "Mo 0.000 0.000 0.000; F -1.335 -0.711 -0.993; F 1.244 -0.888 -1.066; F 0.786 1.570 -0.342; F -1.269 0.837 1.077; F 0.437 -1.081 1.383"}}, {"species": "SMe", "name": "methanethiyl radical", "formula": "CH3S", "smiles": "C[S]", "spin": "doublet", "⟨S²⟩_in_ωB97M-V": 0.753}], "notes_on_the_results": {"doubts": ["ωB97M-V's reaction energy is 28 kJ/mol below CCSD(T)'s 147 (both electronic), so the main value is unsure."]}, "run_times": ["search over shapes, conformers and spins, with the learned potential OrbMol-v2, 3 runs (5 to 11 atoms): 11 to 43 s each on 4 vCPUs (AMD EPYC, Intel Xeon).", "PBE0-D3(BJ) relaxations and vibrations, in the DFT code (11 atoms): 283 s on 8 vCPUs (AMD EPYC).", "single points in four functionals, with PBE0's charges and bond orders, in the DFT code (11 atoms): 125 s on 8 vCPUs (AMD EPYC).", "PBE0-D3(BJ) relaxations and vibrations, in the DFT code, 2 runs (5 to 6 atoms): 32 to 1,062 s each on 4 vCPUs (AMD EPYC).", "single points in four functionals, with PBE0's charges and bond orders, in the DFT code, 2 runs (5 to 6 atoms): 24 to 83 s each on 4 vCPUs (AMD EPYC).", "PBE0 single points without and with spin–orbit coupling, in the DFT code, 3 runs (5 to 11 atoms): 11 to 39 s each on 4 vCPUs (AMD EPYC).", "CCSD(T) in a triple-zeta basis, and MP2 in a quadruple-zeta one, in the DFT code (11 atoms): 289 s on 16 vCPUs (AMD EPYC).", "CCSD(T) in a triple-zeta basis, and MP2 in a quadruple-zeta one, in the DFT code (6 atoms): 428 s on 8 vCPUs (AMD EPYC).", "CCSD(T) in a triple-zeta basis, and MP2 in a quadruple-zeta one, in the DFT code (5 atoms): 15 s on 4 vCPUs (AMD EPYC).", "PBE0-D3(BJ) single points of the two unrelaxed fragments, in the DFT code (6 atoms): 16 s on 4 vCPUs (AMD EPYC)."]}